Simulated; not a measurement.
{"formula": "Mo2CrIr5", "space_group": "Amm2", "property": "magnetocrystalline anisotropy and orbital moments", "method": {"name": "r²SCAN with spin–orbit coupling, in the projected form, by second variation, summed by tetrahedra", "program": "dft", "known_error": "On 20 ferromagnetic metals in our tests, given their measured structures and orders, it had the measured easy direction for 16 and the anisotropy constant within a factor of two for 10, but another order can reverse its sign. r²SCAN has no unique form for spins that can tilt. On 60 random magnets with small cells, in the DFT code but with smearing, older PAW data and coarser k-meshes, the spin–orbit part in its multicollinear form, which we trust less, differed from the projected form's by a median of 21%, and had the other sign for 6. In the projected form, second variation came within 10% of self-consistent runs for 56 of the 58 of those that had both."}, "notes": ["In the calculated order, spins are opposed in all of the Cr–Cr pairs at 4.37 Å and in none at 5.47 Å. The real crystal's pattern can be another.", "With so heavy an element, second variation can be a third off a self-consistent result.", "The anisotropy is for 0 K, and includes the dipolar energy. We haven't tested the orbital moments against measurements.", "An element's sites are numbered as they come in the structure.", "The remaining notes are on the crystal's structure and ground state.", "r²SCAN puts the magnetic metals Cr, Fe and Co too low in energy beside many of their compounds, so one that has been made can seem unstable, most of all where that element is among its competing phases.", "r²SCAN can give a metal moments that are too large, or that the real one lacks, and can choose the wrong order."], "structure": {"cell": {"a": 4.372, "b": 5.466, "c": 9.54}, "sites": [["Mo", "2a", 0, 0, 0], ["Mo", "2a", 0, 0, 0.4991], ["Cr", "2b", 0.5, 0, 0.1713], ["Ir", "2b", 0.5, 0, 0.6649], ["Ir", "4d", 0, 0.2487, 0.2427], ["Ir", "4e", 0.5, 0.2504, 0.9132]], "relaxed_in": "r²SCAN", "starting_structure": "a calculated one, made by putting other elements into a structure from the Materials Project or the Crystallography Open Database and relaxing it with the learned potential PET-OMat"}, "values": {"anisotropy_constant_MJ_per_m3": 1.01, "anisotropy_energy_meV_per_magnetic_atom": 0.72, "easy_axis": "a", "hard_axis": "c", "direction_is_clear_of_the_k_point_error": true, "orbital_moments_μB": {"spins along a": {"Cr": 0.071, "Ir1": 0.031, "Ir3": 0.026}, "spins along b": {"Cr": 0.052, "Ir1": 0.01, "Ir3": 0.018}}}, "ground_state": {"method": "r²SCAN", "program": "dft", "energy_above_hull_meV_per_atom": 47, "magnetic_order": "antiferromagnetic"}, "notes_on_the_results": {"notes": ["Spin–orbit coupling is added to the collinear state by second variation. In r²SCAN the spin moments within atomic spheres are Cr ±2.17, Ir1 ±0.04, Ir3 ±0.05 μB.", "The easiest direction is a. Spins along b cost 0.72 meV per magnetic atom more, and along c, the hardest, 1.42. The barrier between the first two is K = 1.01 MJ/m³, to within about 0.28 from the k-points and how they are summed.", "In meV per magnetic atom, the energy along b less that along a is made of +1.12 from spin–orbit coupling in second variation with smearing, −0.40 from removing the smearing and −0.01 from the dipolar fields between the atoms (without a sample's shape). Half the change in each element's spin–orbit energy is Mo +0.19, Cr −0.28, Ir +1.31. That splits what two elements cause together equally between them, and would add up to the first part if second order were exact.", "Orbital moments are means over a site's atoms, projected on orthogonalised (Löwdin) atomic orbitals, in second variation, and positive where parallel to the atom's spin.", "The dipolar part is summed over the spin density of the run without spin–orbit coupling. It leaves out each atom's field on itself, taking an atom to be all the points that lie nearest to it.", "In its projected form, r²SCAN sees the spin density only along the direction that is being tested, so a tilt of the spins away from that direction has no exchange field.", "The finest k-mesh has 6,615 points. The directions' energies are summed on it by tetrahedra, which have no smearing but converge more slowly with the k-mesh. The density, the spin and orbital moments and the elements' shares have a Gaussian smearing of 0.1 eV. The PAW data and the cutoff, of 627 eV, are the defaults of the DFT code."]}, "run_times": {"this_property": ["r²SCAN single point (16 atoms, 245 k-points, spin-polarised): 1.8 min on 8 vCPUs (Intel Xeon).", "NumPy and SciPy, dipolar sum over the spin density: 9 s on 8 vCPUs (Intel Xeon).", "r²SCAN single point with force-theorem magnetic anisotropy, continued from the converged state, 2 runs (16 atoms, 245 k-points, spin-polarised): 19 min (1,960-point k-mesh for the non-self-consistent bands) and 45 min (6,615-point k-mesh for the non-self-consistent bands) on 8 vCPUs (Intel Xeon).", "Together these used 8.9 vCPU-hours."]}}